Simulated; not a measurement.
{"formula": "MgZr12Al3", "space_group": "P4/mmm", "property": "electric field gradients and quadrupole couplings", "method": {"name": "r²SCAN", "program": "dft", "known_error": "In our tests on 74 crystals, 83 quadrupole couplings of various elements lay typically 10% from the measured ones, and within 25% four times in five, though small ones can be far off."}, "notes": ["The gradients are for atoms at rest. Vzz is the tensor's principal value of largest size. A coupling is the size of eQVzz/h, for the isotope's tabulated quadrupole moment Q (Stone, IAEA, INDC(NDS)-0833, 2021). A site's number counts its element's sites in the structure's order."], "caution": "Some of these results are doubtful; see the notes after them.", "structure": {"cell": {"a": 4.404, "c": 17.587}, "sites": [["Mg", "1a", 0, 0, 0], ["Zr", "1c", 0.5, 0.5, 0], ["Zr", "1d", 0.5, 0.5, 0.5], ["Zr", "2h", 0.5, 0.5, 0.2533], ["Zr", "4i", 0, 0.5, 0.1301], ["Zr", "4i", 0, 0.5, 0.3764], ["Al", "1b", 0, 0, 0.5], ["Al", "2g", 0, 0, 0.2517]], "relaxed_in": "r²SCAN", "starting_structure": "a calculated one from the Alexandria database"}, "values": {"sites": {"Mg": {"Vzz_1e21_V_per_m2": 0.15, "asymmetry": 0.0, "isotope": "25Mg", "quadrupole_coupling_size_MHz": 0.698, "highest_NQR_line_MHz": 0.21}, "Zr1": {"Vzz_1e21_V_per_m2": 2.67, "asymmetry": 0.0, "isotope": "91Zr", "quadrupole_coupling_size_MHz": 11.4, "highest_NQR_line_MHz": 3.41}, "Zr2": {"Vzz_1e21_V_per_m2": null}, "Zr3": {"Vzz_1e21_V_per_m2": 2.01, "asymmetry": 0.0, "isotope": "91Zr", "quadrupole_coupling_size_MHz": 8.56, "highest_NQR_line_MHz": 2.57}, "Zr4": {"Vzz_1e21_V_per_m2": 2.07, "asymmetry": 0.21, "isotope": "91Zr", "quadrupole_coupling_size_MHz": 8.82, "highest_NQR_line_MHz": 2.62}, "Zr5": {"Vzz_1e21_V_per_m2": 1.11, "asymmetry": 0.19, "isotope": "91Zr", "quadrupole_coupling_size_MHz": 4.74, "highest_NQR_line_MHz": 1.41}, "Al1": {"Vzz_1e21_V_per_m2": -0.11, "asymmetry": 0.0, "Vzz_axis": "along c", "isotope": "27Al", "quadrupole_coupling_size_MHz": 0.383, "highest_NQR_line_MHz": 0.115}, "Al2": {"Vzz_1e21_V_per_m2": -0.04, "asymmetry": 0.0, "Vzz_axis": "along c", "isotope": "27Al", "quadrupole_coupling_size_MHz": 0.145, "highest_NQR_line_MHz": 0.043}}}, "ground_state": {"method": "r²SCAN", "program": "dft", "energy_above_hull_meV_per_atom": 12, "magnetic_order": "none"}, "notes_on_the_results": {"notes": ["In 10²¹ V/m², Vzz comes out as +0.01 (asymmetry 0.00) at Zr2. That isn't given as a value, since it changes much with the k-points.", "By Löwdin's projections, Al1's p orbital along the axis of Vzz holds 0.86 electrons, and the two across it 0.86 each on average; Al2's p orbital along the axis of Vzz holds 0.88 electrons, and the two across it 0.87 each on average. These counts move charge from anions to cations, so they compare only between sites with like neighbours, and to about 0.03 electron. In our tests an imbalance of under 0.2 electron followed the gradient poorly.", "At Mg, Zr1, Zr3, Zr4 and Zr5, a coarser mesh of k-points may change the gradient by up to a quarter, or by 0.04 × 10²¹ V/m² where it is small."]}, "run_times": {"this_property": ["r²SCAN single point with electric field gradients (16 atoms, 600 k-points): 14 s on 16 vCPUs (AMD EPYC).", "r²SCAN single point with electric field gradients (16 atoms, 256 k-points): 24 s on 4 vCPUs (AMD EPYC).", "r²SCAN single point (16 atoms, 676 k-points): 21 s on 16 vCPUs (AMD EPYC).", "Together these used 11 vCPU-minutes."]}}